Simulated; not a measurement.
{"formula": "Mg3Rh4Sn4", "space_group": "Immm", "property": "relaxed structure and formation energy", "method": {"name": "r²SCAN", "program": "dft", "known_error": "On alloys and other crystals with few anions or none in our tests, it missed measured formation enthalpies by 0.05 eV per atom and volumes by 1.5% on average. Its competing phases and elements may have used any of our builds. Put on one zero, their energies agreed within 0.13 meV per atom in nine of ten, but about one magnetic run in fifty ended in another state."}, "notes": ["A learned potential took the relaxation's first steps, and DFT finished it. No distortion of lower symmetry was looked for, except any that an order of spins or orbitals brings, so the crystal may be unstable against one.", "The values with spin–orbit coupling rest on a further run, with no atom moved. All the others leave it out.", "The hull is built from a list of measured and predicted phases of these elements, in the same method. Most of those were relaxed by a learned potential and then loosely by DFT, which in a few left the potential's cell as it was.", "In our tests the cohesive energies of 22 transition metals missed by 0.4 eV per atom on average, and a compound carries its elements' errors in proportion.", "The states at the Fermi level are averaged over about 0.1 eV.", "A label such as Mg1 counts that element's sites, in the structure's order.", "The formation energy is relative to hcp Mg, fcc Rh and grey Sn.", "Our list of phases has no other structure of this formula, so none was compared.", "r²SCAN puts grey tin, the reference for Sn, about 0.1 eV per atom too far below white tin, the metal (against the real difference in Mehl et al., arXiv:2010.07168). So a metal's formation energy can be about 0.1 eV too high for each Sn atom, as our fit to measured intermetallics also finds, with a wide scatter. That changes its energy above the hull only where elemental Sn is a competing phase."], "values": {"formation_energy_eV_per_atom": -0.416, "energy_above_hull_meV_per_atom": 114, "cohesive_energy_eV_per_atom": 4.05, "band_gap_eV": 0.0, "states_at_fermi_level_per_eV_per_atom": 0.5, "unenhanced_sommerfeld_coefficient_mJ_per_K2_per_mol_of_atoms": 1.18, "density_g_per_cm3": 7.88, "volume_Å3_per_atom": 18.38, "magnetic_order": "none", "formation_energy_with_spin_orbit_eV_per_atom": -0.413, "band_gap_with_spin_orbit_eV": 0.0, "states_at_fermi_level_with_spin_orbit_per_eV_per_atom": 0.51, "dimensions_of_bonding": 3, "is_polar": false, "nearest_neighbours_Å": {"Rh–Sn": 2.6, "Mg–Rh": 2.81}, "neighbours": {"Mg1": "4 Rh at 2.81 Å, 2 Mg at 3.14 Å and 8 Sn at 3.41 Å", "Mg2": "6 Rh (4 at 2.81 and 2 at 2.85 Å), 3 Mg (1 at 2.89 and 2 at 3.14 Å) and 4 Sn at 3.12 Å", "Rh1": "2 Sn at 2.60 Å, 6 Mg at 2.81 Å and 2 Rh at 3.14 Å", "Rh2": "6 Sn (4 at 2.69 and 2 at 2.80 Å), 2 Mg at 2.85 Å and 2 Rh at 3.14 Å", "Sn": "4 Rh (1 at 2.60, 2 at 2.69 and 1 at 2.80 Å), 4 Mg (2 at 3.12 and 2 at 3.41 Å) and 5 Sn (2 at 3.14, 2 at 3.22 and 1 at 3.36 Å)"}, "lowest_mixture_of_other_formulas": [{"formula": "MgRhSn2", "space_group": "Cmcm", "share_of_atoms": 0.455, "formation_energy_eV_per_atom": -0.402, "structure_is_by_analogy": true}, {"formula": "MgRh2Sn", "space_group": "Fm-3m", "share_of_atoms": 0.455, "formation_energy_eV_per_atom": -0.668, "structure_is_from": "the Materials Project"}, {"formula": "Mg2RhSn", "space_group": "P6_3/mmc", "share_of_atoms": 0.091, "formation_energy_eV_per_atom": -0.479, "structure_is_from": "OQMD"}], "energy_above_that_mixture_meV_per_atom": 114}, "structure": {"cell": {"a": 3.143, "b": 8.311, "c": 15.482}, "sites": [["Mg", "2a", 0, 0, 0], ["Mg", "4j", 0.5, 0, 0.4066], ["Rh", "4h", 0, 0.2201, 0.5], ["Rh", "4i", 0, 0, 0.2529], ["Sn", "8l", 0, 0.2979, 0.3371]], "relaxed_in": "r²SCAN", "before_relaxation": {"source": "a calculated one from the Alexandria database", "space_group": "Immm", "cell": {"a": 3.174, "b": 8.337, "c": 15.63}, "sites": [["Mg", "2a", 0, 0, 0], ["Mg", "4j", 0.5, 0, 0.4071], ["Rh", "4h", 0, 0.219, 0.5], ["Rh", "4i", 0, 0, 0.2548], ["Sn", "8l", 0, 0.2996, 0.3374]]}}, "notes_on_the_results": {"notes": ["No lower state came from starting with parallel or opposed spins."]}, "run_times": {"relaxation_and_ground_state": ["The learned potential PET-MAD, first guess at the structure, which DFT may not use (11 atoms): 10 s on 4 vCPUs (AMD EPYC).", "r²SCAN single point, 7 runs (11 atoms): from 7 s (40 k-points, spin-polarised) to 26 s (192 k-points, spin-polarised, light settings) on 4 vCPUs, summing to 1.7 min.", "r²SCAN single point, 4 runs (spin-polarised, light settings): from 11 s to 29 s (both of those: 22 atoms, 96 k-points) on 16 vCPUs, summing to 68 s.", "r²SCAN relaxation, 2 runs (11 atoms): 12 s (192 k-points, 7 steps) and 15 s (480 k-points, 4 steps) on 16 vCPUs.", "r²SCAN single point with band energies (11 atoms, 225 k-points, bands at 205 k-points): 11 s on 16 vCPUs (AMD EPYC).", "r²SCAN single point with density of states (11 atoms, 96 k-points, 768-point k-mesh for the density of states): 6 s on 16 vCPUs (AMD EPYC).", "r²SCAN+SOC single point with density of states (11 atoms, 96 k-points, 768-point k-mesh for the density of states): 19 s on 16 vCPUs (AMD EPYC).", "Together these used 43 vCPU-minutes."]}}